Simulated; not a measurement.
{"formula": "BaCrO4", "space_group": "Pnma", "property": "the gap in a hybrid whose exact exchange follows the crystal's screening at every distance", "method": {"name": "a range-separated dielectric-dependent hybrid, starting from the crystal as relaxed in r²SCAN", "program": "dft", "run_in": "DD-RSH-CAM with spin–orbit coupling", "in_general": "DD-RSH-CAM (Chen et al., 2018, Phys. Rev. Materials 2, 073803) has full exact exchange at short range, and at long range a share 1/ε∞, by r²SCAN. Elements beyond Ni bring spin–orbit coupling, except beside some lanthanides. Zero-point motion is omitted. On 37 semiconductors without O or Cu, at measured cells, its mean error was 0.16 eV, and plain HSE06's 0.22. Many oxides' gaps are 0.5 to 1 eV too wide. The DFT code gives the permittivity, the screening and the levels. Our own scripts fit the range, and find the band edges, taking levels between the k-mesh's points from a like hybrid of shorter range.", "caveats": ["Where a band edge is made of d levels whose shell isn't full, DD-RSH-CAM's gap can be far too wide: by 1 to 3 eV in the monoxides from MnO to NiO (Liu et al., 2020, J. Phys.: Condens. Matter 32, 015502). In our tests it is 0.7 eV too wide in TiO₂, whose shell is empty, and in LiCoO₂, whose cobalt has no moment, it is 6.5 eV where HSE06 gives 4.2."]}, "notes": ["The DFT code calculated the crystal as relaxed in r²SCAN, with no atom moved, and made its orbitals self-consistent in the dielectric-dependent hybrid DD-RSH-CAM. Here its share of exact exchange falls from 100% at short range to 29.0% at long range, and the rest is PBE's. The share is half way down when two electrons are 0.35 Å apart.", "Where a band edge is made of d levels whose shell isn't full, DD-RSH-CAM's gap can be far too wide: by 1 to 3 eV in the monoxides from MnO to NiO (Liu et al., 2020, J. Phys.: Condens. Matter 32, 015502). In our tests it is 0.7 eV too wide in TiO₂, whose shell is empty, and in LiCoO₂, whose cobalt has no moment, it is 6.5 eV where HSE06 gives 4.2."], "values": {"band_gap_by_DD-RSH-CAM_in_eV": 6.32, "excess_of_the_least_direct_gap_over_the_band_gap_by_DD-RSH-CAM_in_eV": 0, "electronic_permittivity_by_r²SCAN": 3.44, "inverse_range_of_the_screening_in_Å⁻¹": 1.38}, "structure": {"cell": {"a": 9.102, "b": 5.534, "c": 7.337}, "sites": [["Ba", "4c", 0.1836, 0.25, 0.1556], ["Cr", "4c", 0.058, 0.25, 0.6939], ["O", "4c", 0.1822, 0.25, 0.5334], ["O", "4c", 0.3907, 0.25, 0.8856], ["O", "8d", 0.0816, 0.0091, 0.8222]], "relaxed_in": "r²SCAN", "starting_structure": "a calculated one from the Materials Project"}, "notes_on_the_results": {"notes": ["The share at long range is the inverse of the electronic permittivity, which by perturbation theory in r²SCAN is 3.44, the mean of the principal values 3.43, 3.44 and 3.46.", "The inverse range, μ = 1.38 Å⁻¹, is fitted to the screening, as calculated at 1546 wavevectors in the random-phase approximation on r²SCAN's bands.", "Band gap in DD-RSH-CAM, with spin–orbit coupling: 6.32 eV, direct, at Γ. Without the coupling the band gap is the same. The change that the coupling makes was found on a coarser k-mesh."]}, "run_times": {"this_calculation": ["r²SCAN DFPT permittivity and Born charges with their ground state (24 atoms, 24 k-points): 84 s on 16 vCPUs (AMD EPYC).", "RPA@r²SCAN dielectric matrix at one q-point with its ground state (24 atoms, 2 k-points, 1,541 empty bands, 150 eV screening cutoff): 45 s on 16 vCPUs (AMD EPYC).", "DD-RSH-CAM single point, 2 runs (24 atoms): 46 s (12 k-points) and 90 s (18 k-points) on 16 vCPUs.", "DD-RSH-CAM's screened stand-in single point with band energies, 2 runs (24 atoms, bands at 6 k-points): 2.8 min (12 k-points) and 4.2 min (18 k-points) on 16 vCPUs (Intel Xeon).", "r²SCAN+SOC single point with band energies (24 atoms, 24 k-points, with a search for the band edges over many further k-points): 10 min on 16 vCPUs (AMD EPYC).", "DD-RSH-CAM+SOC single point (24 atoms, 12 k-points): 8.1 min on 16 vCPUs (Intel Xeon).", "DD-RSH-CAM's screened stand-in+SOC single point with band energies (24 atoms, 12 k-points, bands at 2 k-points): 7.2 min on 32 vCPUs (Intel Xeon).", "Together these used 12 vCPU-hours."]}}